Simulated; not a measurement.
{"formula": "Pt5Zn2Sn", "space_group": "Pbam", "property": "optical response and colour of a metal", "method": {"name": "r²SCAN", "program": "dft", "known_error": "In our tests on 21 metals, its reflectance near 633 nm missed the measured one by 4 percentage points in the median, but by 19 to 28 in copper, TiN and AuAl₂, and in an earlier test by 38 in VN."}, "notes": ["The spectrum is that of independent particles, without local fields or spin–orbit coupling. The free electrons' damping isn't calculated, but taken as 0.1 eV. The transitions between bands are smeared by 0.1 eV, and their lifetimes, which would smooth peaks and dips, are left out.", "A reflectance is a flat surface's at normal incidence, and the colour is that of its mirror reflection in daylight. They and ε are means over polarisations. The film is free-standing and has that mean ε, and the sunlight is AM1.5G. The sphere is far smaller than the wavelength, and a value for a range is a mean over photon energy.", "The lowest plasmon is taken as the first energy at which ε₁ rises through zero with an ε₂ under 2, or under 5 if that zero is sharp."], "values": {"unscreened_plasma_energy_of_free_electrons_eV": 2.92, "least_unscreened_plasma_energy_over_polarisations_eV": 2.71, "polarisation_of_plasmon_and_onset": "along b", "lowest_plasmon_eV": null, "interband_onset_eV": null, "reflectance_percent": {"450 nm": 59, "550 nm": 68, "633 nm": 71, "650 nm": 71}, "permittivity_at_633_nm": {"ε1": -16, "ε2": 32}, "interband_ε2": {"0.5 eV": 33, "0.75 eV": 41, "1 eV": 54, "1.25 eV": 56, "1.5 eV": 59, "2 eV": 29, "3 eV": 11, "5 eV": 6.9}, "plasmonic_quality_−ε1/ε2_at_633_nm": 0.49, "colour_CIELAB": {"L*": 86, "a*": -1, "b*": 7, "C*": 7}, "sunlight_absorbed_by_an_opaque_piece_percent": 35, "daylight_through_a_10_nm_film_percent": 17, "width_of_hyperbolic_range_eV": 0.0, "absorption_of_a_small_sphere_in_water_um2_per_um3": {"400 to 700 nm": 15, "700 to 1350 nm": 2.3}, "mean_interband_ε2_from_800_to_2500_nm": 50}, "structure": {"cell": {"a": 5.594, "b": 10.974, "c": 4.022}, "sites": [["Pt", "2a", 0, 0, 0], ["Pt", "4g", 0.0477, 0.2574, 0], ["Pt", "4h", 0.2239, 0.6163, 0.5], ["Zn", "4h", 0.1898, 0.8581, 0.5], ["Sn", "2c", 0, 0.5, 0]], "relaxed_in": "r²SCAN", "starting_structure": "a calculated one from the Alexandria database"}, "ground_state": {"method": "r²SCAN", "program": "dft", "energy_above_hull_meV_per_atom": 18, "magnetic_order": "none"}, "notes_on_the_results": {"notes": ["The free electrons' plasma energy is 2.92 eV (2.8 along a, 3.2 along b and 2.7 along c). The plasmon is given for light polarised along b, where the crystal conducts best. That polarisation's ε₁ first rises through zero at 0.36 eV, but with an ε₂ of 57 that is too damped to count as a plasmon. That polarisation has no plasmon up to 24 eV.", "Up to 8 eV, the mean ε₂ of the transitions between bands has a local peak of 60 at 1.4 eV. For light polarised along b, the ε₂ of the transitions between bands is already over 1 at 0.3 eV, the lowest energy that is looked at, so no onset is given.", "At 633 nm, depending on the polarisation, it reflects 66% along a, 72% along b and 73% along c, a contrast of 7 points.", "The absorption of a small sphere of it in water has no strong, clear peak between 0.5 and 5 eV, but rises to 58 μm² per μm³ by 5 eV. The sphere's plasmon needs ε₁ near −3.5 and a small ε₂.", "From 3.83 eV to 5.00 eV, ε₁ is negative for one polarisation and positive for another, and that is the widest of several such stretches. But to count as hyperbolic it has to be larger in size than ε₂ in both, and no such range is 0.05 eV wide. Within that stretch it comes nearest at 4.48 eV, where ε is −0.87 + 8.0i along a, −0.01 + 6.7i along b and 0.58 + 7.7i along c."]}, "run_times": {"this_property": ["r²SCAN single point with independent-particle optics (16 atoms, 240 k-points, 120-point k-mesh for the optics, 255 bands, k·p interpolation between the k-points): 8.4 min on 4 vCPUs (Intel Xeon)."]}}